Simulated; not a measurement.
{"formula": "YNi4As2", "space_group": "P4_2/mnm", "property": "orbital make-up of the electronic states", "method": {"name": "r²SCAN, with Löwdin's projections of the states", "program": "our DFT code", "known_error": "In our tests on 61 crystals, our DFT code and VASP agreed within 0.05 eV on a centre and 1 point on a share nine times in ten, but another choice of orbitals often changes a share by 10 to 60% of itself, and typically moves a centre by 0.1 eV, or by 0.3 for an early metal's d and 0.7 for a metal's p."}, "notes": ["Our DFT code projects the states on free atoms' orbitals, made orthogonal by Löwdin's method, and our own script averages over energy, so counts and shares are approximate.", "A shell's centre is the mean energy of the middle 80% of its filled states, over all its element's atoms, and its marks are the means around their 10% and 90% points. Its count includes its share of the bonds, so a formally empty shell has one too.", "Energies are from the Fermi level, and states are counted down to −12 eV, or −17 for Y 4d, As 4s and As 4p. A shell may have gaps between its marks, so its centre is a mean and needn't be a level. Weight in a distant band can pull a mark far out, and the centre too.", "Densities of states are of both spins, and are converged to about 5%, except beside narrow peaks and in dips. Those at the Fermi level are averaged over about 0.1 eV, so beside a steep edge they take in its tail.", "The rest of the states lies in shells that aren't named, such as most elements' outer s, or in no orbital, as between the atoms. Most metals' empty p shells aren't projected on, so their neighbours' counts and shares take in part of that weight.", "The d shell of Y is wide enough to take in part of the neighbours' states, so its weight in the filled states and at the Fermi level can be too high."], "structure": {"cell": {"a": 7.217, "c": 3.729}, "sites": [["Y", "2a", 0, 0, 0], ["Ni", "8i", 0.1539, 0.5872, 0], ["As", "4f", 0.2812, 0.2812, 0]], "relaxed_in": "r²SCAN", "starting_structure": "a calculated one from the Materials Project"}, "values": {"filled_shells": {"Y 4d": {"electrons_per_atom": 2.4, "centre_eV": null, "lower_mark_eV": null, "upper_mark_eV": -0.6}, "Ni 3d": {"electrons_per_atom": 8.9, "centre_eV": -1.96, "lower_mark_eV": -3.8, "upper_mark_eV": -0.7}, "As 4s": {"electrons_per_atom": 1.5, "centre_eV": -12.49, "lower_mark_eV": -13.1, "upper_mark_eV": -8.6}, "As 4p": {"electrons_per_atom": 3.8, "centre_eV": -4.77, "lower_mark_eV": -6.7, "upper_mark_eV": -1.6}}, "states_at_the_fermi_level_per_eV_per_atom": 0.73, "mean_states_per_eV_per_atom_in_ranges_from_the_fermi_level": {"−1.5 to 0 eV": 1.33, "−0.3 to 0 eV": 0.67, "0 to 0.3 eV": 0.75, "0 to 1.5 eV": 0.41}, "shares_at_the_fermi_level_percent": {"Ni 3d": 70, "As 4p": 15, "Y 4d": 10, "As 4s": 1, "the rest": 4}, "states_at_the_fermi_level_per_eV_per_atom_of_its_element": {"Y 4d": 0.53, "Ni 3d": 0.9, "As 4s": 0.022, "As 4p": 0.38}}, "ground_state": {"method": "r²SCAN", "program": "our DFT code", "energy_above_hull_meV_per_atom": 9, "magnetic_order": "none"}, "notes_on_the_results": {"notes": ["Part of Y 4d lies far down, among the s bands, which pull its lower mark down to −9.9 eV, and can pull its centre too, which comes out at −3.36 eV, so neither is given as a value.", "Within 1.5 eV of the Fermi level the density of states, per eV and atom and averaged over about 0.1 eV, is highest (2.05) at −1.25 eV. Within 1.5 eV of the Fermi level it is lowest (0.21) at +0.70 eV."]}, "run_times": {"this_property": ["Our DFT code, r²SCAN single point with density of states (14 atoms, 250 k-points, 1,458-point k-mesh for the density of states): 23 s on 16 vCPUs (AMD EPYC)."]}}